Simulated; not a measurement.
{"formula": "RbYbS2", "space_group": "R-3m", "property": "altermagnetism and spin splitting", "method": {"name": "r²SCAN+rVV10", "program": "dft", "known_error": "Its classing of a given order agreed with a second analysis for all 137 antiferromagnets in our tests, so it is as sure as the calculated order and structure."}, "notes": ["These values belong to the calculated collinear order, which may well not be the real one, and another order would have others.", "The values leave out spin–orbit coupling.", "The remaining notes are on the crystal's structure and ground state.", "r²SCAN binds trivalent Yb too weakly, by about 0.6 eV for each Yb atom beyond its usual error, and divalent YbCl₂ by 0.4, in our tests against measurement. It also puts Yb's filled 4f levels too high, which narrows the gap of a compound of divalent Yb or closes it.", "r²SCAN+rVV10 can give a metal moments that are too large, or that the real one lacks, and can choose the wrong order."], "caution": "The crystal's structure or ground state is in some doubt; see the notes after the results.", "values": {"is_altermagnet": false, "largest_spin_moment_within_a_sphere_μB": 0.77}, "structure": {"cell": {"a": 4.018, "c": 22.567}, "sites": [["Rb", "3a", 0, 0, 0], ["Yb", "3b", 0, 0, 0.5], ["S", "6c", 0, 0, 0.2298]], "relaxed_in": "r²SCAN+rVV10", "starting_structure": "a measured one from the Crystallography Open Database"}, "ground_state": {"method": "r²SCAN+rVV10", "program": "dft", "energy_above_hull_meV_per_atom": 1, "magnetic_order": "antiferromagnetic"}, "notes_on_the_results": {"notes": ["In the calculated order, spins are opposed in 2/3 of the Yb–Yb pairs at 4.02 Å. The real crystal's pattern can be another.", "It isn't an altermagnet, since a translation takes one spin's atoms to the other's, which makes the two spins' bands the same at every k-point. None of the orders that were searched is one.", "The remaining notes are on the crystal's structure and ground state.", "With an open 4f shell on Yb, the crystal may really have a gap: in our tests r²SCAN left none in NaYbS₂, to which HSE06 gave 2.2 eV."]}}